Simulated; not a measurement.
{"formula": "C7H4CdN4O3", "space_group": "P2_1/c", "property": "electric field gradients and quadrupole couplings", "method": {"name": "r²SCAN+rVV10", "program": "dft", "known_error": "In our tests on 74 crystals, 83 quadrupole couplings of various elements lay typically 10% from the measured ones, and within 25% four times in five, though small ones can be far off."}, "notes": ["The gradients are for atoms at rest. Vzz is the tensor's principal value of largest size. A coupling is the size of eQVzz/h, for the isotope's tabulated quadrupole moment Q (Stone, IAEA, INDC(NDS)-0833, 2021). A site's number counts its element's sites in the structure's order.", "Our tests had no ²H, and no ¹⁴N in a molecule. Where water or a CH₃, NH₃ or NH₄ group turns, a measured coupling is an average, and can be far smaller.", "The remaining notes are on the crystal's structure and ground state.", "The gap in r²SCAN+rVV10 is typically 20 to 30% too narrow, by our tests."], "caution": "Some of these results are doubtful; see the notes after them.", "values": {"sites": {"Cd": {"Vzz_1e21_V_per_m2": 13.5, "asymmetry": 0.7}, "C1": {"Vzz_1e21_V_per_m2": -2.51, "asymmetry": 0.63}, "C2": {"Vzz_1e21_V_per_m2": -1.54, "asymmetry": 0.96}, "C3": {"Vzz_1e21_V_per_m2": -1.35, "asymmetry": 0.48}, "C4": {"Vzz_1e21_V_per_m2": -2.83, "asymmetry": 0.48}, "C5": {"Vzz_1e21_V_per_m2": -2.74, "asymmetry": 0.79}, "C6": {"Vzz_1e21_V_per_m2": 3.95, "asymmetry": 0.28}, "C7": {"Vzz_1e21_V_per_m2": 3.37, "asymmetry": 0.35}, "O1": {"Vzz_1e21_V_per_m2": -11.6, "asymmetry": 0.83, "isotope": "17O", "quadrupole_coupling_size_MHz": 7.18, "highest_NQR_line_MHz": 1.95}, "O2": {"Vzz_1e21_V_per_m2": -13.8, "asymmetry": 0.51, "isotope": "17O", "quadrupole_coupling_size_MHz": 8.55, "highest_NQR_line_MHz": 2.45}, "O3": {"Vzz_1e21_V_per_m2": -10.9, "asymmetry": 0.69, "isotope": "17O", "quadrupole_coupling_size_MHz": 6.77, "highest_NQR_line_MHz": 1.88}, "N1": {"Vzz_1e21_V_per_m2": 3.85, "asymmetry": 1.0, "isotope": "14N", "quadrupole_coupling_size_MHz": 1.9, "highest_NQR_line_MHz": 1.9}, "N2": {"Vzz_1e21_V_per_m2": -4.6, "asymmetry": 0.77, "Vzz_axis": "at 49° to its shortest bond (to C)", "isotope": "14N", "quadrupole_coupling_size_MHz": 2.27, "highest_NQR_line_MHz": 2.14}, "N3": {"Vzz_1e21_V_per_m2": -7.71, "asymmetry": 0.11, "Vzz_axis": "at 57° to its shortest bond (to C)", "isotope": "14N", "quadrupole_coupling_size_MHz": 3.81, "highest_NQR_line_MHz": 2.96}, "N4": {"Vzz_1e21_V_per_m2": -5.79, "asymmetry": 0.1, "Vzz_axis": "at 87° to its shortest bond (to C)", "isotope": "14N", "quadrupole_coupling_size_MHz": 2.86, "highest_NQR_line_MHz": 2.22}, "H1": {"Vzz_1e21_V_per_m2": 2.72, "asymmetry": 0.07, "isotope": "2H", "quadrupole_coupling_size_MHz": 0.188, "highest_NQR_line_MHz": 0.145}, "H2": {"Vzz_1e21_V_per_m2": 2.74, "asymmetry": 0.1, "isotope": "2H", "quadrupole_coupling_size_MHz": 0.189, "highest_NQR_line_MHz": 0.147}, "H3": {"Vzz_1e21_V_per_m2": 2.61, "asymmetry": 0.09, "isotope": "2H", "quadrupole_coupling_size_MHz": 0.18, "highest_NQR_line_MHz": 0.139}, "H4": {"Vzz_1e21_V_per_m2": 2.75, "asymmetry": 0.08, "isotope": "2H", "quadrupole_coupling_size_MHz": 0.19, "highest_NQR_line_MHz": 0.146}}}, "structure": {"cell": {"a": 9.51, "b": 10.188, "c": 8.588, "beta": 108.72}, "sites": [["Cd", "4e", 0.219, 0.249, 0.3225], ["C", "4e", -0.0016, 0.0041, 0.7547], ["C", "4e", 0.0866, 0.6491, 0.9325], ["C", "4e", 0.1697, 0.5342, 0.977], ["C", "4e", 0.2243, 0.7435, 0.6535], ["C", "4e", 0.2799, 0.524, 0.1327], ["C", "4e", 0.4255, 0.1531, 0.1801], ["C", "4e", 0.4311, 0.6543, 0.3631], ["O", "4e", 0.303, 0.1467, 0.0655], ["O", "4e", 0.3499, 0.0746, 0.7], ["O", "4e", 0.4365, 0.1632, 0.329], ["N", "4e", 0.0219, 0.1277, 0.7128], ["N", "4e", 0.1146, 0.0571, 0.3553], ["N", "4e", 0.1135, 0.7368, 0.5174], ["N", "4e", 0.3031, 0.6458, 0.2154], ["H", "4e", 0.064, 0.5422, 0.3682], ["H", "4e", 0.2599, 0.6557, 0.7274], ["H", "4e", 0.4276, 0.7465, 0.4265], ["H", "4e", 0.4291, 0.5744, 0.4466]], "relaxed_in": "r²SCAN+rVV10", "starting_structure": "a measured one from the Crystallography Open Database"}, "ground_state": {"method": "r²SCAN+rVV10", "program": "dft", "energy_above_hull_meV_per_atom": 161, "magnetic_order": "none"}, "notes_on_the_results": {"notes": ["By Löwdin's projections, N2's p orbital along the axis of Vzz holds 1.55 electrons, and the two across it 1.24 each on average; N3's p orbital along the axis of Vzz holds 1.59 electrons, and the two across it 1.18 each on average; N4's p orbital along the axis of Vzz holds 1.49 electrons, and the two across it 1.20 each on average. These counts move charge from anions to cations, so they compare only between sites with like neighbours, and to about 0.03 electron. In our tests such counts followed large changes of a gradient, but not always those of about 10%.", "Where the asymmetry is near 1, Vzz's sign and axis say little.", "The remaining notes are on the crystal's structure and ground state.", "The crystal's relaxation moved far from the starting structure.", "Its volume ends 7% smaller than in the measured structure from which it began."]}, "run_times": {"this_property": ["r²SCAN+rVV10 single point with electric field gradients (76 atoms, 48 k-points): 37 s on 16 vCPUs (AMD EPYC).", "r²SCAN+rVV10 single point (76 atoms, 48 k-points): 51 s on 16 vCPUs (AMD EPYC).", "Together these used 23 vCPU-minutes."]}}